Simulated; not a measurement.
{"formula": "InTeSe3", "space_group": "P2_1/m", "property": "Seebeck coefficient against doping and temperature", "of": {"carriers": "holes"}, "method": {"name": "Boltzmann equation at a constant relaxation time, on r²SCAN's bands with spin–orbit coupling and without rVV10", "program": "The DFT code and BoltzTraP2 26.3.1", "known_error": "In our tests on six undoped semimetals at 300 K, it had the wrong sign in four, and missed the measured coefficients by 9 to 177 μV/K. In later tests with the DFT code on ScAs and WSi₂, whose bands overlap by over 1 eV, it had the right signs, and missed their small coefficients by up to 7 μV/K. Our only test on a doped crystal whose bands overlap by over 0.1 eV in r²SCAN was Cu₃SbSe₄, which is really a semiconductor, and there it missed measured coefficients by up to 340 μV/K. Our checks add no k-points between the lines that a note describes, so a value can occasionally be off by several times what they show, above all where many bands cross near an edge, as in a supercell."}, "notes": ["Each mass is that of one parabolic band with as many holes and the same conductivity or Seebeck coefficient. Those are of the holes alone, and count the undoped crystal's own among them.", "While one sign of carrier conducts, the coefficient depends on how the relaxation time changes with energy, and not on its length. The second set of values has scattering in proportion to the density of states, which in doped crystals missed measurements by more, nearly always falling short, and sometimes had the wrong sign. Among undoped semimetals it had the measured sign in CoSi, NbP, NbAs, TaAs and ScAs, but on r²SCAN's bands not in Fe₂VAl.", "Doping only moves the Fermi level in the static crystal's bands, which is crude at 10²¹ per cm³. Phonon drag and polarons are left out, and whether the crystal can be so doped or so heated isn't calculated."], "caution": "Some of these results are doubtful; see the notes after them.", "structure": {"cell": {"a": 6.949, "b": 3.885, "c": 10.322, "beta": 92}, "sites": [["In", "2e", 0.2238, 0.25, 0.0188], ["Te", "2e", 0.3395, 0.25, 0.6468], ["Se", "2e", -0.0731, 0.25, 0.8403], ["Se", "2e", 0.5812, 0.25, 0.142], ["Se", "2e", 0.7505, 0.25, 0.5205]], "relaxed_in": "r²SCAN+rVV10", "starting_structure": "a calculated one from the Alexandria database"}, "values": {"net_doping_per_cm3": [1e+18, 1e+19, 1e+20, 1e+21], "seebeck_coefficient_microvolt_per_K": {"300 K": [4, 4, 7, 22], "600 K": [12, 12, 16, 39], "900 K": [19, 20, 23, 46]}, "seebeck_coefficient_with_scattering_by_density_of_states_microvolt_per_K": {"300 K": [-9, -9, -11, -12], "600 K": [-14, -14, -15, -23], "900 K": [-18, -18, -20, -31]}, "seebeck_coefficient_by_axis_microvolt_per_K": {"best conducting": {"300 K": [0, 0, 2, 9], "600 K": [2, 2, 3, 15], "900 K": [2, 2, 4, 15]}, "second": {"300 K": [7, 7, 9, 57], "600 K": [19, 19, 21, 101], "900 K": [34, 34, 37, 119]}, "third": {"300 K": [131, 134, 153, 24], "600 K": [201, 202, 200, 50], "900 K": [204, 204, 202, 70]}}, "conductivity_over_relaxation_time_1e18_per_ohm_m_s": {"300 K": [30, 30, 31, 44], "600 K": [31, 31, 32, 44], "900 K": [33, 33, 34, 44]}, "conductivity_over_relaxation_time_by_axis_1e18_per_ohm_m_s": {"best conducting": {"300 K": [74, 74, 74, 83], "600 K": [75, 75, 75, 84], "900 K": [77, 77, 77, 83]}, "second": {"300 K": [15, 15, 16, 30], "600 K": [16, 16, 16, 30], "900 K": [16, 16, 16, 28]}, "third": {"300 K": [1.5, 1.5, 2.3, 19], "600 K": [3.5, 3.6, 4.6, 19], "900 K": [6.0, 6.1, 7.3, 19]}}, "undoped_seebeck_coefficient_microvolt_per_K": {"300 K": 4, "600 K": 12, "900 K": 19}, "undoped_seebeck_coefficient_with_scattering_by_density_of_states_microvolt_per_K": {"300 K": -9, "600 K": -13, "900 K": -18}, "undoped_seebeck_coefficient_by_axis_microvolt_per_K": {"best conducting": {"300 K": 0, "600 K": 2, "900 K": 2}, "second": {"300 K": 7, "600 K": 19, "900 K": 33}, "third": {"300 K": 130, "600 K": 201, "900 K": 204}}, "undoped_conductivity_over_relaxation_time_1e18_per_ohm_m_s": {"300 K": 30, "600 K": 31, "900 K": 33}, "undoped_conductivity_over_relaxation_time_by_axis_1e18_per_ohm_m_s": {"best conducting": {"300 K": 74, "600 K": 75, "900 K": 77}, "second": {"300 K": 15, "600 K": 16, "900 K": 16}, "third": {"300 K": 1.5, "600 K": 3.5, "900 K": 6.0}}, "undoped_carriers_of_each_sign_per_cm3": {"300 K": 2.4e+20, "600 K": 2.7e+20, "900 K": 3.3e+20}, "fermi_level_below_the_valence_band_top_eV": {"300 K": [0.18, 0.19, 0.21, 0.38], "600 K": [0.18, 0.18, 0.2, 0.36], "900 K": [0.16, 0.17, 0.19, 0.34]}, "conductivity_mass_in_electron_masses": {"300 K": [0.49, 0.49, 0.53, 0.71], "600 K": [0.53, 0.53, 0.56, 0.76], "900 K": [0.61, 0.61, 0.64, 0.86]}, "seebeck_mass_in_electron_masses": {"300 K": [0.54, 0.54, 0.62, 1.2], "600 K": [0.67, 0.68, 0.73, 1.1], "900 K": [0.79, 0.79, 0.82, 1.0]}, "highest_power_factor_over_relaxation_time_1e10_W_per_m_K2_s": {"300 K": 2.1, "600 K": 6.7, "900 K": 9.0}, "doping_at_that_power_factor_per_cm3": {"300 K": 1e+21, "600 K": 1e+21, "900 K": 1e+21}, "seebeck_coefficient_at_that_power_factor_microvolt_per_K": {"300 K": 22, "600 K": 39, "900 K": 46}, "overlap_of_these_bands_eV": 0.44}, "ground_state": {"method": "r²SCAN+rVV10", "program": "dft", "energy_above_hull_meV_per_atom": 63, "magnetic_order": "none"}, "notes_on_the_results": {"notes": ["The undoped crystal's own electrons and holes change the coefficient by 10 μV/K or more up to 10²¹ per cm³ at 300 K, up to 10²¹ at 600 K and up to 10²¹ at 900 K, and the second set's often at heavier doping and lower temperature too. Those values hang on the overlap, and on giving electrons and holes the same relaxation time. r²SCAN can close a real gap. HSE06 gives these bands no gap.", "The bands have an overlap of 0.44 eV, against an overlap of 0.46 eV without spin–orbit coupling. A narrow gap or an overlap can change much with the method, and these results with it.", "Within 0.3 eV of their top, the valence bands have maxima at the zone-boundary point k = (0, 0.5, 0) (one valley) and at a point near k = (0.5, 0.18, −0.5) (2 valleys, 0.21 eV lower). Here k is in the reciprocal axes of the conventional cell. Valleys with a barrier of under 15 meV between them count as one. Where two bands cross, the interpolation can make the crossing look like a valley.", "The sums count the calculated bands' states within 1.2 eV of the band edges, with BoltzTraP2's limit on the Fermi function's argument (fd._FD_XMAX) set to 60. For the second set, our script finds the mean squared velocity at each energy in bins of 0.005 meV, on up to eight randomly shifted k-meshes.", "BoltzTraP2 interpolated the bands from 1,514 k-points that symmetry leaves distinct, and misses further points near the edges by about 2 meV. The crystal's lattice planes lie up to 10.3 Å apart, so each k-point near a band edge was put on a line of 12 across the zone, at right angles to those planes. As a check, the sums were repeated with lines of half as many, and with a Fourier series that is smoother from one line to the next, and on a coarser mesh of the interpolated bands, each time with other random shifts. That changes the given tables of Seebeck coefficients and conductivities by 2% or less, with a coefficient's size taken as at least 86 μV/K and at most 500.", "If the real crystal has a gap, even HSE06 may leave it too narrow or closed, since the structure was relaxed without one, which can move the bonds that set it.", "The undoped values hang on the overlap, and the coefficient above all on the assumption that electrons and holes have the same relaxation time. At 300, 600 and 900 K the two sets disagree even in its sign, so the bands alone don't settle it.", "The values without an axis are for grains of all orientations side by side. In so low a symmetry the axes are the conductivity's principal ones, which are found anew at each doping and temperature. It can conduct under 5% as well along the third as it does at best, so the coefficient there is of little use, and a few carriers of the other sign can set it.", "The highest power factor is sought among the dopings of 10¹⁷ to 10²¹ per cm³ that give the coefficient the carriers' own sign, and leave the Fermi level within 0.5 eV of the overlap. At 300, 600 and 900 K it is still rising at one of those limits. At 300, 600 and 900 K its coefficient is under 100 μV/K in size, so the carriers' own conduction of heat would leave a poor thermoelectric.", "The remaining notes are on the crystal's structure and ground state.", "The crystal's relaxation moved far from the starting structure."]}, "run_times": {"this_property": ["r²SCAN single point (10 atoms, 36 k-points): 10 s on 4 vCPUs (AMD EPYC).", "r²SCAN single point (10 atoms, 336 k-points): 14 s on 16 vCPUs (AMD EPYC).", "r²SCAN single point with band energies, 3 runs (10 atoms, 168 k-points): from 9 s (bands at 20 k-points) to 17 s (bands at 252 k-points) on 16 vCPUs (AMD EPYC), summing to 38 s.", "r²SCAN+SOC single point with band energies, 4 runs (10 atoms, 192 k-points): from 39 s (bands at 45 k-points) to 99 s (bands at 251 k-points) on 16 vCPUs (AMD EPYC), summing to 5.0 min.", "r²SCAN+SOC single point with band energies, 4 runs (10 atoms, 192 k-points): from 2.1 min (bands at 191 k-points) to 4.8 min (bands at 192 k-points) on 16 vCPUs (Intel Xeon), summing to 13 min.", "BoltzTraP2, band interpolation and Boltzmann transport, 4 runs (10 atoms, 12 bands): from 61 s to 2.2 min (both of those: 1,514 irreducible k-points) on 4 vCPUs (AMD EPYC), summing to 6.0 min.", "BoltzTraP2, band interpolation and search for valleys (10 atoms, 12 bands, 754 irreducible k-points): 18 s on 4 vCPUs (Intel Xeon).", "Together these used 5.4 vCPU-hours."]}}